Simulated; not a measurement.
{"fragment": "Si2H6", "formula": "Si2H6", "covered_by": "(CH3)3CN*, 3 in the cell, or 1.7 a nm²", "face": "Mo(110)", "about": "Part of a network of reactions for the thermal atomic layer deposition of Mo on itself. The slab was cut from the crystal at rev-vdW-DF2's lattice (a = 3.149 Å), and is 6.7 Å thick, with its lowest 50% of atoms held. In rev-vdW-DF2's tests of this slab with Cl, CO and an adatom, a finer k-mesh than the energies' moved an energy of adsorption by up to 0.03 eV (1.5%), a wider cell (where the site was the same) by 0.02 eV (0.8%), and more held layers by 0.02 eV (0.9%), where the percentages are of those energies' mean size. ", "method": "Plane-wave PAW DFT in our DFT code. rev-vdW-DF2 made the structures and vibrations, from starts that learned potentials proposed, and r²SCAN+rVV10, optB88-vdW and RPBE are single points on those structures. optB88-vdW is close kin to rev-vdW-DF2, so their agreement shows little. RPBE has no dispersion, so it binds large fragments too weakly, to the slab and to each other. A star marks what is adsorbed. Energies are electronic, with no zero-point energy unless they say so. PET-MAD ran with D3 dispersion. The slab is Mo100, with its lowest 50 atoms held, in a cell of 1.75 nm² by 27.5 Å, with a dipole correction. Its k-mesh is 2×2 shifted for structures and 3×3 for energies, which are extrapolated from a Gaussian smearing of 0.2 eV. Each energy had a search for lower electronic states. rev-vdW-DF2's also tested for a magnet, and the other methods have spin only where it found one. In a bond or a structure the slab's atoms are marked (s) and the layer's (l), and z is from the slab's highest atom under the layer alone. Atoms count as bonded within 1.22 times the sum of their covalent radii plus 0.1 Å, and hollows of different stacking aren't told apart. Wavenumbers are with the slab held still, so by the reduced mass the stretch of a bond to one of its atoms is too low, by up to about half where that atom is much the lighter. The layer is held still too, so the stretch of a heavy atom's bond to one of its light atoms can be several times too low. The layer's copies are spectators, and whatever the equation names is added to them. Every structure has that same count, which stay whole on the slab but are arranged anew, and its energy is taken against the layer alone, as its own search arranged it, which needn't be the lowest way. What is added can squeeze the spectators into the rest of a small cell, which can cost more than on a wide face at this coverage. Only a metal atom that is added, bare or in a complex, may bond to spectators, and not if one of its ligands is their like. Any other bond to one counts as another species, and so as another step. Whether such a layer would form, or last at a process's temperature, isn't tested here.", "the_layer_alone_in_rev-vdW-DF2": {"copies_by_their_bonds": {"N to 3 Mo": 3}}, "known_errors": ["Against 9 binding energies of H, O and small molecules on Ru, Rh and Ir, derived from measurements, the mean absolute error was 0.33 eV (29% of the mean size) in rev-vdW-DF2, 0.49 (43%) in r²SCAN+rVV10, 0.33 (29%) in optB88-vdW and 0.29 (25%) in RPBE. In rev-vdW-DF2, all of them were too strong. RPBE's error is mostly that of NH₃ and two alkanes, which it binds too weakly or not at all. In rev-vdW-DF2, 7 differences between them of over 0.2 eV (0.61 on average) were 25% off, and 100% had the right sign. So rev-vdW-DF2 missed our pass mark (0.2 eV and 25%, with differences under 50% off and 85% right in sign). Trends between faces are barely tested. No measured case had a halogen, a precursor or a large ligand, or was on Mo or a compound.", "That check is of clean faces. Among spectators only two values were checked, water's binding among O on Ru and CO's barrier to burning among O on Rh (with 0.44 of a layer, against the measured 0.5), and the mean absolute error was 0.18 eV (20% of the mean size) in rev-vdW-DF2, 0.33 (37%) in r²SCAN+rVV10, 0.18 (21%) in optB88-vdW and 0.27 (30%) in RPBE. These are too few for a pass.", "A lower arrangement may exist. A fragment that is no step's reactant has seldom had such a start.", "Of 161 random states and tops on covered faces, a search twice as long from another seed found one lower by over 0.1 eV for 29 (18%), by 1.12 eV at most, and only a higher one for 25. It found one for 1 of the 2 that had none.", "In 14 random cases with no spin in the narrower cells, VASP's r²SCAN+rVV10 gave the saddles' heights over their two ends within 0.008 eV of this program's on average (1.0% of their mean size), and 0.04 eV at worst."], "search": "The learned potential PET-MAD relaxed 56 starts, and then 32 changes to the lowest. The starts brought the free molecule down onto the layer or into a hole in it, so a lower form may lie behind a barrier. Some were set aside, as it broke up (47 starts). Another learned potential relaxed the lowest again. DFT relaxed 4 of the proposed structures.", "reaction": "Si2H6(g) → Si2H6*", "its_energy_eV": {"covered": {"rev-vdW-DF2": -0.3, "r²SCAN+rVV10": -0.31, "optB88-vdW": -0.41, "RPBE": 0.22, "range": "0.63 eV, 203% of their mean size (0.11 eV without RPBE)", "signs": "differ, but only by RPBE's"}}, "in_rev-vdW-DF2": {"bonded": "it lies clear of the slab", "bonds_to_the_slab_Å": "none, and the nearest contact is 3.78 Å", "own_bonds_Å": {"Si1–H2": 1.5, "Si1–H3": 1.49, "Si1–H4": 1.49, "Si1–Si5": 2.35, "Si5–H6": 1.49, "Si5–H7": 1.5, "Si5–H8": 1.5}, "bader_charge_e": -0.01, "bader_charges_e": {"Si1": 1.92, "H2": -0.65, "H3": -0.65, "H4": -0.65, "Si5": 1.95, "H6": -0.64, "H7": -0.65, "H8": -0.65}, "work_function_eV": {"the_layer_alone": 3.92, "with_it": 3.98}, "wavenumbers_cm-1": "26 39 53 61 73 142 182 369 386 416 602 612 813 887 910 912 923 927 2117 2142 2150 2152 2158 2162", "to_the_nearest_spectators_Å": ["Si1–H(l) 3.30", "Si5–H(l) 3.37", "Si5–C(l) 3.67"], "structure_Å": "Si1 0.00 0.00 6.11; H2 0.75 -0.18 7.39; H3 -1.44 0.23 6.44; H4 0.53 1.22 5.43; Si5 0.23 -1.92 4.77; H6 1.64 -2.40 4.77; H7 -0.18 -1.66 3.35; H8 -0.64 -2.99 5.34; H(l) -2.34 1.57 4.39; H(l) -1.40 -4.26 2.97; C(l) 2.82 0.19 3.25"}, "notes": ["On the clean face it relaxed to SiH3SiH2* + H*.", "Some of the clean face's values are from a cell of another width."], "doubts": ["Some of these results are doubtful; see the notes after them."], "notes_on_the_results": {"doubts": ["In rev-vdW-DF2 1 of 4 starts of Si2H6* didn't stay as they were. The lowest of those became SiH3SiH2* + H*, 2.83 eV below the given state, which may be short-lived.", "On PET-MAD 47 of 56 starts of Si2H6* broke up, so it may split where it reaches the slab, as most of those starts put it in a ready hole in the layer. Its state is only the lowest that stayed whole."]}, "run_times": ["a search for a fragment's layers with the learned potential PET-MAD (226 atoms): 4,236 s on 16 vCPUs (AMD EPYC).", "anneals by molecular dynamics, and relaxations with a learned potential, and not DFT (142 atoms): 165 s on one shared H100.", "relaxations with a learned potential, and not DFT, 2 runs (142 to 150 atoms): 2 s each on one shared H100.", "rev-vdW-DF2 relaxation of a slab in our DFT code, 8 runs (142 to 150 atoms): 279 to 4,375 s each on 16 vCPUs (AMD EPYC, Intel Xeon).", "rev-vdW-DF2 single point on a slab in our DFT code, with a search for lower electronic states, 2 runs (142 atoms): 165 to 881 s each on 16 vCPUs (AMD EPYC, Intel Xeon).", "a search for a fragment's poses with the learned potential PET-MAD (108 atoms): 342 s on 16 vCPUs (Intel Xeon).", "a search for a fragment's poses among spectators with the learned potential PET-MAD (150 atoms): 669 s on 16 vCPUs (AMD EPYC).", "a run of our DFT code that needed more memory, 2 runs (142 to 150 atoms): 243 to 761 s each on 16 vCPUs (AMD EPYC, Intel Xeon).", "rev-vdW-DF2 single point on a slab in our DFT code, with a search for lower electronic states, 2 runs (142 to 150 atoms): 460 to 934 s each on 32 vCPUs (Intel Xeon).", "r²SCAN+rVV10 single point on a slab in our DFT code, with a search for lower electronic states, 2 runs (142 to 150 atoms): 628 to 686 s each on 16 vCPUs (Intel Xeon).", "optB88-vdW single point on a slab in our DFT code, with a search for lower electronic states, 2 runs (142 to 150 atoms): 133 to 158 s each on 16 vCPUs (AMD EPYC).", "RPBE single point on a slab in our DFT code, with a search for lower electronic states, 2 runs (142 to 150 atoms): 146 to 159 s each on 16 vCPUs (AMD EPYC, Intel Xeon).", "rev-vdW-DF2 force constants of an adsorbate by finite differences in our DFT code, 2 runs (150 atoms): 1,285 to 2,687 s each on 16 vCPUs (Intel Xeon)."]}